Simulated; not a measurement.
{"formula": "C8H12BrN3O3S", "space_group": "P2_1", "property": "effective masses", "method": {"name": "r²SCAN+rVV10 without spin–orbit coupling or phonons, as the bare bands' conductivity masses, averaged over each edge's carriers at 300 K", "program": "The DFT code and BoltzTraP2 26.3.1"}, "notes": ["A carrier's mass is the harmonic mean over directions.", "The distance to the next band is the least at one k-point, among the states within 0.1 eV of the edge.", "Values are capped at 50 mₑ. A heavier mass is only rough, and the interpolation's noise can make it far too light.", "Coordinates of k are in the reciprocal axes of the conventional cell.", "The remaining notes are on the crystal's structure and ground state.", "In a crystal of molecules, the gap in r²SCAN+rVV10 was typically 35 to 45% narrower than by G₀W₀ in our tests."], "structure": {"cell": {"a": 5.515, "b": 12.191, "c": 8.327, "beta": 104.14}, "sites": [["C", "2a", 0.0034, 0, 0.1725], ["C", "2a", 0.0261, 0.228, 0.1352], ["C", "2a", 0.1009, 0.4895, 0.4781], ["C", "2a", 0.1217, 0.6815, 0.7753], ["C", "2a", 0.1695, 0.158, 0.0596], ["C", "2a", 0.2764, 0.5203, 0.6437], ["C", "2a", 0.3949, 0.6356, 0.4473], ["C", "2a", 0.4793, 0.7532, 0.4405], ["H", "2a", 0.0334, 0.3158, 0.1203], ["H", "2a", 0.0784, 0.9581, 0.5099], ["H", "2a", 0.1907, 0.4294, 0.4142], ["H", "2a", 0.2425, 0.7301, 0.7189], ["H", "2a", 0.2386, -0.0037, 0.0147], ["H", "2a", 0.2751, 0.8183, 0.2365], ["H", "2a", 0.3504, 0.2747, 0.9618], ["H", "2a", 0.3699, 0.4484, 0.7091], ["H", "2a", 0.3199, 0.2565, 0.5025], ["H", "2a", 0.3836, 0.8077, 0.51], ["H", "2a", 0.414, 0.1393, 0.9147], ["H", "2a", 0.4906, 0.5832, 0.3753], ["O", "2a", 0.0029, 0.9005, 0.1957], ["O", "2a", 0.4531, 0.5958, 0.6159], ["O", "2a", 0.4414, 0.7857, 0.2729], ["N", "2a", 0.1325, 0.5712, 0.7548], ["N", "2a", 0.1408, 0.048, 0.0755], ["N", "2a", 0.3265, 0.1929, 0.9753], ["S", "2a", 0.0615, 0.6168, 0.3646], ["Br", "2a", 0.4824, 0.9388, 0.8545]], "relaxed_in": "r²SCAN+rVV10", "starting_structure": "a measured one from the Crystallography Open Database"}, "values": {"electron_mass_mₑ": 4.8, "electron_masses_by_direction_mₑ": {"along a": 1.7, "normal to the ab plane": 24, "along b": "over 50"}, "electron_density_of_states_mass_mₑ": 8.6, "effective_density_of_conduction_states_at_300_K_per_cm3": 6.3e+20, "conduction_bottom_at": "zone-boundary point k = (0.5, 0, 0)", "distance_to_the_next_conduction_band_eV": 0.0, "hole_mass_mₑ": 5.9, "hole_masses_by_direction_mₑ": {"along a": 2.2, "normal to the ab plane": 18, "along b": "over 50"}, "hole_density_of_states_mass_mₑ": 8.0, "effective_density_of_valence_states_at_300_K_per_cm3": 5.7e+20, "valence_top_at": "zone-boundary point k = (0.5, 0, −0.5)", "distance_to_the_next_valence_band_eV": 0.0}, "ground_state": {"method": "r²SCAN+rVV10", "program": "dft", "energy_above_hull_meV_per_atom": 202, "magnetic_order": "none"}, "notes_on_the_results": {"notes": ["Electrons, whose edge lies at the zone-boundary point k = (0.5, 0, 0): 1.74 mₑ along a, 23.5 normal to the ab plane and 610 along b, with a harmonic mean of 4.85. Their density-of-states mass, with all bands and valleys, is 8.60 mₑ. At the edge's own wavevector, the next band lies 0.01 eV higher. Among the states within 0.1 eV of the edge, that vertical distance falls to zero.", "Holes, whose edge lies at the zone-boundary point k = (0.5, 0, −0.5): 2.24 mₑ along a, 17.7 normal to the ab plane and 180 along b, with a harmonic mean of 5.89. Their density-of-states mass, with all bands and valleys, is 8.01 mₑ. At the edge's own wavevector, the next band lies 0.02 eV lower. Among the states within 0.1 eV of the edge, that vertical distance falls to zero."], "on_the_method": {"known_error": "We have no test on crystals of molecules or on bands as narrow as its electrons' and holes', whose masses depend strongly on the functional, and whose real carriers often hop as small polarons."}}, "run_times": {"this_property": ["r²SCAN+rVV10 single point with band energies, 5 runs (56 atoms, 24 k-points): from 18 s (bands at 1 k-point) to 1.7 min (bands at 123 k-points) on 16 vCPUs, summing to 4.5 min.", "BoltzTraP2, band interpolation and Boltzmann transport (56 atoms, 6 bands, 129 irreducible k-points): 3 s on 4 vCPUs (AMD EPYC).", "Together these used 72 vCPU-minutes."]}}